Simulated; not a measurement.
{"formula": "Sb2Te2S", "space_group": "R-3m", "property": "point defect", "of": {"defect": "N on S's site"}, "method": {"name": "HSE06 supercell at one k-point, with the atoms held where r²SCAN+rVV10 left them after a search in PBEsol, and corrected for its size", "program": "VASP 6.6.1, with our DFT code for the band gap and the permittivities, and pydefect 0.10.1 for the correction", "known_error": "Only two deep acceptors' levels were checked, which were 0.06 and 0.13 eV deeper than measured."}, "notes": ["Charges from +1 to −1 were calculated, in a supercell of 50 atoms whose images lie 11.0 Å apart. There, at one mean-value k-point, away from Γ, VASP relaxed eight defect structures with PBEsol, and then, with r²SCAN+rVV10, the best at each charge that the defect held. A relaxation stops, often at its first step in the second functional, once it is predicted to gain under 4 meV more in the first or 8 meV in the second, and that gain is counted. One that runs out of steps may have up to 50 meV left. The size correction (after Kumagai and Oba) uses a static permittivity of 17 to 156 by axis, from our DFT code's perturbation theory with r²SCAN. That functional gives this crystal a direct gap of only 0.30 eV, so the permittivity is a rough one, from a coarse k-mesh that avoids the points of high symmetry.", "Only the nearest neighbours are listed, so longer bonds may be left out.", "A shallow level's depth isn't the hybrid's own, since the model takes its mass and permittivity from the study in r²SCAN.", "The remaining notes are on the crystal's structure and ground state.", "Without spin–orbit coupling, a narrow gap in r²SCAN+rVV10 of a compound of Sb, Te, Hg or Tl can be too wide as well as too narrow.", "With spin–orbit coupling a gap in r²SCAN+rVV10 is usually too narrow, so it needn't be nearer the real one than the gap without."], "caution": "Some of these results are doubtful; see the notes after them.", "structure": {"cell": {"a": 4.156, "c": 30.055}, "sites": [["Sb", "6c", 0, 0, 0.3887], ["Te", "6c", 0, 0, 0.2199], ["S", "3a", 0, 0, 0]], "relaxed_in": "r²SCAN+rVV10", "starting_structure": "a calculated one from the Alexandria database"}, "values": {"host_band_gap_eV": 0.46, "stable_charges": [0, -1], "transition_levels": [{"charges": "0/-1", "above_valence_band_eV": 0.0, "below_conduction_band_eV": 0.46, "kind": "shallow acceptor"}]}, "ground_state": {"method": "r²SCAN+rVV10", "program": "our DFT code", "energy_above_hull_meV_per_atom": 2, "magnetic_order": "none"}, "notes_on_the_results": {"notes": ["VASP then ran HSE06 on two of the defect's structures and on the perfect cell, with the atoms held. Those are the states that were stable in r²SCAN or might become so, and the hybrid hasn't tested any other charge. The valence-band top is the perfect cell's highest level, moved by r²SCAN's step from its k-point to the true top, and the gap of 0.5 eV is HSE06's by our DFT code. Spin–orbit coupling is left out, and may narrow that gap by up to a few tenths of an eV.", "As the Fermi level rises through the gap, the defect's charge goes from 0 to −1. (0/−1) is shallow: no deeper state of its hole was found, and a hydrogen-like model with a calculated band mass of 0.17 free-electron masses binds it by under 0.01 eV. No positive state was found to be stable in the gap.", "Counting from the valence-band top, the study from r²SCAN+rVV10's energies, in the same gap, has (0/−1) shallow, under 0.01 eV from the valence-band top by a hydrogen-like model.", "At a charge of −1, it has 3 Sb at 2.19 Å, where S had 6 Sb at 2.92 Å (of which 3 Sb are now 3.37 to 3.45 Å away), and lies 0.7 Å off the site.", "In HSE06 some of the charge is in a band at a charge of 0, so that state is left out.", "These further numbers aren't settled. A state at a charge of 0 isn't counted, since some of the charge is in a band. If it is counted, then by HSE06's own states, at 0 and −1, (0/−1) lies 0.29 eV inside the valence band. The energy of so spread a hole depends on the cell. At its one k-point, the perfect crystal's highest filled level lies 0.37 eV below the valence-band top, and the hole gains up to 0.09 eV by exchange with itself."]}, "run_times": {"this_property": ["Our DFT code, r²SCAN single point, 2 runs (5 atoms): 6 s (100 k-points) and 8 s (338 k-points) on 4 vCPUs (AMD EPYC).", "Our DFT code, r²SCAN single point with band energies, 4 runs (5 atoms): from 4 s (121 k-points, bands at 4 k-points) to 7 s (169 k-points, bands at 88 k-points) on 4 vCPUs (AMD EPYC), summing to 23 s.", "Our DFT code, HSE06 single point with band energies (5 atoms, 100 k-points, bands at 4 k-points): 38 s on 16 vCPUs (AMD EPYC).", "Our DFT code, r²SCAN DFPT permittivity and Born charges with their ground state (5 atoms, 64 k-points): 3.6 min on 4 vCPUs (AMD EPYC).", "Our DFT code, r²SCAN DFPT Γ-point phonons with their ground state (5 atoms, 64 k-points): 7.0 min on 4 vCPUs (AMD EPYC).", "pydefect, finite-size charge corrections, 8 runs: 3 to 4 s each on 4 vCPUs (AMD EPYC), summing to 26 s.", "Its runs, timed or not, include those on the perfect crystal, and the semilocal search for the defect's structures."]}}